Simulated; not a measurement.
{"title": "A matched pair for the selective deposition of Ru: Ru(EtCp)₂, with ethanedithiol as the inhibitor, on Cu(111) and on SiOCH", "precursor": "Ru(EtCp)₂ [bis(ethylcyclopentadienyl)ruthenium]", "inhibitor": "ethanedithiol [1,2-ethanedithiol]", "series": ["Selective deposition: Ru(EtCp)₂ [bis(ethylcyclopentadienyl)ruthenium], after each inhibitor, on two surfaces. The first is bare Cu(111), and the second is methylated amorphous SiO₂ (a model of SiOCH), with 2.8 Si–CH₃ and 1.4 OH per nm²"], "method": "Plane-wave PAW DFT, on periodic slabs. Learned potentials quenched any glass and proposed the poses and paths, and r²SCAN+rVV10 refined the lowest, so it gives the structures, bond lengths and charges. The other functionals' energies are single points on those structures, with hybrids only where the slab has a gap. A lower pose or path may exist, and only a few sorts of first reaction were searched. On a layer those were up to three sorts at what is left of the surface, and one attack on the inhibitor.", "known_errors": "Such calculations failed our test of whether they predict a measured selectivity. A kinetic rule, which we fixed beforehand, turned their energies into a call of growth on one surface, on the other, or with no selectivity. It was right for 22 of 50 published cases (44%), where always saying “no selectivity” is right for 25. Of the 25 selective cases it got 6 and had 3 backwards, and it called 9 of the other 25 selective. Where all the functionals agreed it was right for 19 of 38. On 24 further cases it got 11, as does that same guess. This tests the slabs, the energies and that rule together, and says nothing of any one energy's accuracy. The simpler comparisons of rates that are given here weren't tested themselves, and neither they nor the methods' agreement should be read as a forecast of whether or where a film grows. Each surface is one small, ideal patch, which is taken to stay as it is. A rate is that of the most reactive site that was found, however scarce, so a face with few such sites can seem as reactive as one with many. Steps, grain boundaries, dirt, later reactions, the precursor's decomposition in the gas and the growth of nuclei are left out, so a ratio of first steps' rates isn't a film's selectivity. This method's transition states missed our check against measurements: r²SCAN+rVV10 put 18 of 19, mostly of small molecules on silicon and metals, lower against the gas than experiments do, and was off by 0.38 eV on average (76% of their mean size, or 3.7 decades in a rate at 250 °C), and rev-vdW-DF2 by 0.30 eV (59%). A second check judged r²SCAN+rVV10's mean errors by pass marks that we fixed beforehand. Its measurements are mostly of small molecules, and its desorptions mostly of weakly bound ones, near 200 K. The 55 free-energy barriers to desorption from metals were 22% off, mostly too high, which passes, but is no better than guessing one value for all (rev-vdW-DF2 was 30% off, mostly too low, and misses). Without Au and Ag r²SCAN+rVV10's error is 32%, which would miss. The 31 on bare oxides and graphite were 18% off, which passes (rev-vdW-DF2 was 29% off, and misses). The 20 prefactors of desorption were 1.5 decades off, mostly too high, which only just passes, but is no better than guessing one value for all. The 16 free-energy barriers to a first reaction on metals were 26% off, mostly too low, which misses (rev-vdW-DF2 was 26% off, mostly too low, and misses). The 14 free-energy barriers to a layer's decomposition on metals were 51% off, mostly too high, which misses, and is no better than guessing one value for all (rev-vdW-DF2 was 50% off, and misses). The worst was four times too high, in a perfect layer that left its fragments no free site, and 3 more layers gave no value. The 10 chances that a precursor reacts at a collision were 4.2 decades off, too high in 8, which misses, and is no better than guessing one value for all (rev-vdW-DF2 was 4.0 decades off, too high in 8, and misses). About half of those references are our estimates from the dose that saturates a face, whereas the calculation is for its best site. The 12 chances that H₂ or CH₄ reacts at a collision with a metal were 1.6 decades off, too high in 12, which passes (rev-vdW-DF2 was 1.0 decades off, too high in 10, and passes). The 43 full layers' densities were 27% off, which misses. On metals the outcome was right for 42 of 43 molecules that react on heating, and 18 of 27 that leave whole, which misses. Another 5 of its slowest cases hadn't ended. No rate was checked for a precursor of Mo, Ru or Hf, on a native oxide, or for any precursor on a layer. The SiOCH slab may not be in its lowest form. ", "definitions": "Energies are electronic ones, in eV, with no zero-point term. A binding energy, a top and a reaction energy count from the surface and the molecule apart, and are negative where they lie lower. A reaction's top is its highest saddle, or what stands in for one, and its products may lie higher still. Its barrier is that top above the whole molecule's bound state, as it's given. No barrier was searched between that state and the gas or a path's start, so the desorption barrier is taken as the binding's size. A reaction's values are those of the site where its path was followed, and its product may lie lower at another. A table of the fastest reaction's rates takes each method's own fastest at each temperature. But on a layer each reaction's way in from the gas was followed too, and gives the top where it's the harder step. A layer's loss counts from the intact layer, with any co-reactant apart. It's that of one of the better-held molecules, so a weaker one may go sooner, and the last ones later. A method that has no value for it is given r²SCAN+rVV10's in the fates. Those and the uptakes are a freshly dosed layer's, before any co-reactant. A star marks what is bound to the surface, and ·H a molecule or ligand that has taken up a hydrogen.", "rates": {"about": "Rates are by transition-state theory, from each named method's energies on r²SCAN+rVV10's structures, with a value for each temperature. The spread is the range of the methods' logarithms. rev-vdW-DF2 and optB88-vdW are close kin, so their agreement shows little. Gases are ideal, with their translation, rigid rotation, symmetry number and spin. Calculated vibrations are r²SCAN+rVV10's harmonic ones, of the whole molecule and of the surface's light atoms that it engages. A small imaginary one counts as real, and any under 50 cm⁻¹ is raised to that. Estimated vibrations come from a rule of ours, which turns a gas's rigid motions into soft vibrations and is fitted to calculated ones, so their prefactors are only typical ones. On 919 calculated states, most of them outside that fit, it misses the free energy's thermal part by 12% on average (about 13-fold in a rate at 280 °C), and by far more with bulky ligands, so it's shifted to match a like calculated state where there is one. For a bulky precursor that is bonded or reacting on an insulator's layer, that shift instead comes from fits of ours to how tightly its structure is held, made on about 4,000 calculated states. With each face left out in turn, they miss those states' thermal part by 5% on average (about threefold in a rate at 250 °C). They're less sure in the most crowded states, and at a top that is no saddle. On a conductor's layer the same fits are used, and are less sure, since they were made on insulators. They're corrected there by half of their mean miss on the clean face, for that precursor or else for others. Every site is taken to cover 0.2 nm², to match the calculated one, to ignore its neighbours and to trap each molecule that strikes it while it's empty. Desorption follows from that by detailed balance. “At once” marks a constant over kT/h, about 10¹³ s⁻¹, where this theory fails and no spread is given. A reaction's rate is how fast an unreacted site is converted for good, if that were its only reaction. A product can fall back until its by-product leaves, or until a further step uses it up, which is assumed to take a second. Only the time that a site spends unreacted is counted, so a rate can exceed that step's. A layer's group that leaves as a molecule counts as lost only once it's in the gas. An H atom that splits off an arriving molecule on a metal is assumed not to return. The rate includes the wait for a molecule, so it can't exceed the collisions, and methods that all reach that limit may still differ on the barrier. Tunnelling, other conformers and a weakly bound molecule's free gliding are left out, so the spread isn't the whole error. These are single steps on an ideal face, and not rates of growth.", "celsius": [150, 250, 350], "pressures_Pa": {"precursor": 10, "inhibitor": 100}}, "surfaces": {"Cu(111)": {"is": "bare Cu(111)", "work_function_eV": {"r²SCAN+rVV10": 4.93}}, "SiOCH": {"is": "methylated amorphous SiO₂ (a model of SiOCH), with 2.8 Si–CH₃ and 1.4 OH per nm²", "note": "This is one patch of 1.5 nm² of one glass, whose sites differ from each other and from other patches'. It has strained small rings, and hollows about 5 Å deep. Its methyls are all on top, where a real low-k film also has them inside, and often pores.", "slab's_band_edges_from_the_vacuum_eV": {"r²SCAN+rVV10": {"highest_filled": -7.73, "lowest_empty": -1.43}, "HSE06-D3(BJ)": {"highest_filled": -8.57, "lowest_empty": -1.24}}}}, "precursor_on_the_clean_surfaces": {"Cu(111)": {"cell": "0.88 nm², 64 atoms before the gas, 4×4 k-points and 510 eV", "whole_molecule": {"held_by": "no bond or hydrogen bond, going by distances", "shortest_distances_Å": {"its H to the face's Cu": 2.29}, "bader_charge_of_the_bound_molecule_e": -0.06, "binding_energy_eV": {"r²SCAN+rVV10": -1.11, "rev-vdW-DF2": -0.88, "optB88-vdW": -1.16, "spread": "0.28 eV (25%)"}, "vibrations": "calculated", "desorption": {"log10_prefactor_per_second_at_250_C": 16.8, "log10_rate_constant_per_second": {"r²SCAN+rVV10": [4.1, 6.6, 8.2], "rev-vdW-DF2": [6.8, 8.8, 10.0], "optB88-vdW": [3.6, 6.1, 7.8], "spread": [3.2, 2.7, 2.2]}}}, "fastest_reaction_by_r²SCAN+rVV10_at_250_C": {"equation": "Ru(EtCp)₂ → C₁₄H₁₇Ru* + H*, by C–H scission", "doubts": ["Some of these results are doubtful; see the notes after them."], "sort": "scission of one of its C–H bonds", "lengths_at_its_top_Å": {"C–H, parting": 1.61}, "bader_charge_of_the_gas's_atoms_at_its_end_e": -0.65, "barrier_eV": {"r²SCAN+rVV10": 1.07, "rev-vdW-DF2": 1.22, "optB88-vdW": 1.33, "spread": "0.26 eV (24%)"}, "top_eV": {"r²SCAN+rVV10": -0.04, "rev-vdW-DF2": 0.34, "optB88-vdW": 0.17, "spread": "0.38 eV"}, "reaction_energy_eV": {"r²SCAN+rVV10": -1.02, "rev-vdW-DF2": -0.47, "optB88-vdW": -0.62, "spread": "0.55 eV (54%)"}, "vibrations": "calculated and estimated", "log10_prefactor_per_second_at_250_C": 12.4, "notes_on_the_results": {"doubts": ["By r²SCAN+rVV10 at 250 °C its H could return within a second, so its rate holds only if that H is carried off.", "On its path the molecule comes near its periodic image, so the values include that contact."]}}, "log10_rate_of_the_fastest_reaction_per_site_per_second": {"r²SCAN+rVV10": [1.4, 1.3, 1.0], "rev-vdW-DF2": [-2.8, -2.4, -2.1], "optB88-vdW": [-1.5, -0.8, -0.7], "spread": [4.2, 3.7, 3.1]}, "other_reactions": [{"equation": "Ru(EtCp)₂ → Ru(EtCp)* + EtCp*", "doubts": ["Its top is the highest structure on the lowest way through all that DFT's search calculated, and may be no true saddle.", "Some of these results are doubtful; see the notes after them."], "r²SCAN+rVV10": {"reaction_energy_eV": -0.8}, "notes_on_the_results": {"doubts": ["At 250 °C its product mostly falls back.", "On its path the molecule comes near its periodic image, so the values include that contact."]}}]}, "SiOCH": {"cell": "1.45 nm², 109 atoms before the gas, 1×1 k-points and 540 eV", "whole_molecule": {"held_by": "no bond or hydrogen bond, going by distances", "shortest_distances_Å": {"its C to the face's H": 2.1}, "bader_charge_of_the_bound_molecule_e": 0.03, "binding_energy_eV": {"r²SCAN+rVV10": -0.84, "rev-vdW-DF2": -0.77, "optB88-vdW": -1.1, "HSE06-D3(BJ)": -0.97, "ωB97M-V": -0.9, "spread": "0.33 eV (39%)"}, "vibrations": "calculated", "desorption": {"log10_prefactor_per_second_at_250_C": 17.3, "log10_rate_constant_per_second": {"r²SCAN+rVV10": [8.6, 10.3, 11.4], "rev-vdW-DF2": [9.3, 10.9, 11.9], "optB88-vdW": [5.5, 7.8, 9.3], "HSE06-D3(BJ)": [7.0, 9.0, 10.3], "ωB97M-V": [7.8, 9.6, 10.8], "spread": [3.8, 3.1, 2.6]}}}, "fastest_reaction_by_r²SCAN+rVV10_at_250_C": {"equation": "O–H* + Ru(EtCp)₂ → O–Ru(EtCp)* + EtCpH", "doubts": ["Some of these results are doubtful; see the notes after them."], "sort": "exchange of its EtCp with the face's O–H", "lengths_at_its_top_Å": {"O–H, parting": 1.24, "H–C, forming": 1.35, "Ru–O, forming": 2.17}, "barrier_eV": {"r²SCAN+rVV10": 2.02, "rev-vdW-DF2": 1.98, "optB88-vdW": 1.91, "HSE06-D3(BJ)": 2.21, "ωB97M-V": 2.35, "spread": "0.44 eV (22%)"}, "top_eV": {"r²SCAN+rVV10": 1.18, "rev-vdW-DF2": 1.2, "optB88-vdW": 0.81, "HSE06-D3(BJ)": 1.24, "ωB97M-V": 1.44, "spread": "0.63 eV (53%)"}, "reaction_energy_with_the_by_product_in_the_gas_eV": {"r²SCAN+rVV10": 1.98, "rev-vdW-DF2": 1.89, "optB88-vdW": 1.57, "HSE06-D3(BJ)": 1.96, "ωB97M-V": 2.02, "spread": "0.45 eV (23%)"}, "desorption_barrier_of_the_by_product_eV": {"r²SCAN+rVV10": 1.73, "rev-vdW-DF2": 1.62, "optB88-vdW": 1.71, "HSE06-D3(BJ)": 1.57, "ωB97M-V": 1.57, "spread": "0.16 eV (9%)"}, "vibrations": "calculated", "log10_prefactor_per_second_at_250_C": 12.2, "notes_on_the_results": {"doubts": ["A stretch of its way has no located saddle, and a higher one may lie there."]}}, "log10_rate_of_the_fastest_reaction_per_site_per_second": {"r²SCAN+rVV10": [-18.6, -14.5, -11.5], "rev-vdW-DF2": [-17.8, -13.6, -10.9], "optB88-vdW": [-13.9, -10.6, -8.3], "HSE06-D3(BJ)": [-18.7, -14.3, -11.4], "ωB97M-V": [-19.5, -15.1, -12.5], "spread": [5.6, 4.5, 4.2]}}}, "inhibitor_on_the_clean_surfaces": {"Cu(111)": {"cell": "0.88 nm², 64 atoms before the gas, 4×4 k-points and 510 eV", "whole_molecule": {"held_by": "2 bonds between its S and the face's Cu", "shortest_distances_Å": {"its S to the face's Cu": 2.34}, "bader_charge_of_the_bound_molecule_e": 0.1, "binding_energy_eV": {"r²SCAN+rVV10": -1.23, "rev-vdW-DF2": -0.94, "optB88-vdW": -0.96, "spread": "0.29 eV (24%)"}, "vibrations": "calculated", "desorption": {"log10_prefactor_per_second_at_250_C": 17.1, "log10_rate_constant_per_second": {"r²SCAN+rVV10": [3.6, 6.2, 7.9], "rev-vdW-DF2": [7.0, 9.0, 10.3], "optB88-vdW": [6.8, 8.8, 10.1], "spread": [3.4, 2.8, 2.4]}}}, "fastest_reaction_by_r²SCAN+rVV10_at_250_C": {"equation": "ethanedithiol → C₂H₅S₂* + H*, by S–H scission", "doubts": ["Some of these results are doubtful; see the notes after them."], "sort": "scission of its S–H bond", "lengths_at_its_top_Å": {"S–H, parting": 1.76}, "bader_charge_of_the_gas's_atoms_at_its_end_e": -0.64, "barrier_eV": {"r²SCAN+rVV10": 0.34, "rev-vdW-DF2": 0.37, "optB88-vdW": 0.42, "spread": "0.08 eV (24%)"}, "top_eV": {"r²SCAN+rVV10": -0.89, "rev-vdW-DF2": -0.57, "optB88-vdW": -0.54, "spread": "0.35 eV (39%)"}, "reaction_energy_eV": {"r²SCAN+rVV10": -2.18, "rev-vdW-DF2": -1.64, "optB88-vdW": -1.6, "spread": "0.58 eV (27%)"}, "vibrations": "calculated", "log10_prefactor_per_second_at_250_C": 12.8, "notes_on_the_results": {"doubts": ["Its reaction energy is that of a lower form of the product, to which no way was calculated."]}}, "log10_rate_of_the_fastest_reaction_per_site_per_second": {"r²SCAN+rVV10": [5.4, 5.4, 5.3], "rev-vdW-DF2": [5.4, 5.4, 5.2], "optB88-vdW": [5.4, 5.4, 5.2], "spread": [0.0, 0.0, 0.1]}, "other_reactions": [{"equation": "ethanedithiol → HS* + C₂H₄* + HS*, in which further bonds part too", "r²SCAN+rVV10": {"reaction_energy_eV": -2.58}, "notes_on_the_results": {"doubts": ["Bonds other than its own changed too, and the energies include that."]}}]}, "SiOCH": {"cell": "1.45 nm², 109 atoms before the gas, 1×1 k-points and 540 eV", "whole_molecule": {"held_by": "1 hydrogen bond between its S and the face's H", "shortest_distances_Å": {"its S to the face's H": 2.28}, "bader_charge_of_the_bound_molecule_e": 0.07, "binding_energy_eV": {"r²SCAN+rVV10": -0.8, "rev-vdW-DF2": -0.78, "optB88-vdW": -0.99, "HSE06-D3(BJ)": -0.95, "ωB97M-V": -0.82, "spread": "0.21 eV (26%)"}, "vibrations": "calculated", "desorption": {"log10_prefactor_per_second_at_250_C": 16.3, "log10_rate_constant_per_second": {"r²SCAN+rVV10": [8.2, 9.8, 10.8], "rev-vdW-DF2": [8.5, 10.0, 11.0], "optB88-vdW": [6.0, 8.0, 9.3], "HSE06-D3(BJ)": [6.5, 8.4, 9.6], "ωB97M-V": [8.0, 9.6, 10.7], "spread": [2.5, 2.0, 1.7]}}}, "fastest_reaction_by_r²SCAN+rVV10_at_250_C": {"equation": "OH* + ethanedithiol → C₂H₅S₂* + H₂O", "doubts": ["Some of these results are doubtful; see the notes after them."], "sort": "condensation of its S–H with the face's O–H group", "lengths_at_its_top_Å": {"S–H, parting": 1.76, "Si–O, parting": 1.77, "H–O, forming": 1.13, "Si–S, forming": 2.45}, "barrier_eV": {"r²SCAN+rVV10": 1.75, "rev-vdW-DF2": 1.71, "optB88-vdW": 1.84, "HSE06-D3(BJ)": 1.83, "ωB97M-V": 1.9, "spread": "0.19 eV (11%)"}, "top_eV": {"r²SCAN+rVV10": 0.95, "rev-vdW-DF2": 0.93, "optB88-vdW": 0.85, "HSE06-D3(BJ)": 0.88, "ωB97M-V": 1.08, "spread": "0.23 eV (24%)"}, "reaction_energy_with_the_by_product_in_the_gas_eV": {"r²SCAN+rVV10": 0.28, "rev-vdW-DF2": 0.23, "optB88-vdW": 0.1, "HSE06-D3(BJ)": 0.08, "ωB97M-V": 0.22, "spread": "0.20 eV (71%)"}, "desorption_barrier_of_the_by_product_eV": {"r²SCAN+rVV10": 0.3, "rev-vdW-DF2": 0.21, "optB88-vdW": 0.26, "HSE06-D3(BJ)": 0.19, "ωB97M-V": 0.25, "spread": "0.11 eV (37%)"}, "vibrations": "calculated and estimated", "log10_prefactor_per_second_at_250_C": 11.8, "notes_on_the_results": {"doubts": ["Another proposed path, which might be lower, came to nothing in DFT."]}}, "log10_rate_of_the_fastest_reaction_per_site_per_second": {"r²SCAN+rVV10": [-9.6, -8.8, -7.3], "rev-vdW-DF2": [-10.8, -8.6, -7.1], "optB88-vdW": [-9.3, -7.9, -6.5], "HSE06-D3(BJ)": [-7.6, -8.2, -6.8], "ωB97M-V": [-9.7, -10.1, -8.4], "spread": [3.2, 2.2, 1.9]}, "other_reactions": [{"equation": "ethanedithiol → C₂H₅S₂* + H*, by S–H scission, opening one of the face's Si–O bonds", "r²SCAN+rVV10": {"reaction_energy_eV": -0.39}, "notes_on_the_results": {"doubts": ["At 250 °C its product mostly falls back."]}}]}}, "inhibitor_layers": {"Cu(111)": {"form": "a layer of C₂H₅S₂ from ethanedithiol, held by S–Cu bonds (ethanedithiol → C₂H₅S₂* + ½ H₂)", "molecules_in_the_cell": 9, "molecules_per_nm2": 6.1, "height_Å": 6.1, "bonds_to_the_face": {"S–Cu": {"for_each_molecule": 3.0, "mean_Å": 2.31}}, "share_of_the_face_hidden_from_above": 0.98, "widest_opening_from_above_Å": 0.4, "widest_opening_with_one_missing_Å": 2.8, "energy_of_adding_the_first_eV": {"r²SCAN+rVV10": -1.85, "rev-vdW-DF2": -1.48, "optB88-vdW": -1.5, "spread": "0.37 eV (20%)"}, "loss_by_heat": {"equation": "C₂H₅S₂* → C₂H₅S* + S*", "doubts": ["Some of these results are doubtful; see the notes after them."], "top_eV": {"r²SCAN+rVV10": 1.26, "rev-vdW-DF2": 1.08, "optB88-vdW": 0.99, "spread": "0.27 eV (21%)"}, "reaction_energy_eV": {"r²SCAN+rVV10": 0.8, "rev-vdW-DF2": 0.68, "optB88-vdW": 0.57, "spread": "0.23 eV (29%)"}, "vibrations": "calculated and estimated", "log10_rate_of_crossing_its_top_per_molecule_per_second": {"r²SCAN+rVV10": [-1.4, 1.4, 3.3], "rev-vdW-DF2": [0.7, 3.1, 4.7], "optB88-vdW": [1.8, 4.0, 5.5], "spread": [3.2, 2.6, 2.2]}, "notes_on_the_results": {"doubts": ["By r²SCAN+rVV10 at 250 °C its product mostly falls back, so its rate of crossing is an upper limit on its decomposing by this path.", "In C₂H₅S₂* → C₂H₅S* + S* nothing was followed to the gas. Its products lie where the path ended, which may be far above their lowest places. So the molecule may decompose nearly as fast as it crosses that top.", "The layer is crowded, in that its weakest molecule gains 0.3 eV less than a lone one in r²SCAN+rVV10. Any one molecule's loss can relieve that, so a fast loss may only thin the layer.", "At the top of C₂H₅S₂* → C₂H₅S* + S* one of the face's Cu atoms is pulled 1.6 Å out of it. The top's energy includes that, so it isn't the reaction's on a flat face."]}}}, "SiOCH": {"no_layer": "No layer was built, since by r²SCAN+rVV10 the whole molecule leaves within a second even at 100 °C, and no reaction that was found would leave a lasting product within an hour at 1 kPa and up to 400 °C."}}, "precursor_on_a_full_layer": {"Cu(111)": {"note": "These take the layer as given, though r²SCAN+rVV10 doesn't show it to stay at 250 or 350 °C.", "cell": "1.48 nm², with 189 atoms in the slab and its layer, 2×2 k-points and a cutoff of 510 eV", "whole_molecule": {"held_by": "no bond or hydrogen bond, going by distances", "shortest_distances_Å": {"its C to an inhibitor's H": 2.44}, "height_of_its_Ru_above_the_undisturbed_layer's_highest_heavy_atom_Å": 3.6, "bader_charge_of_the_bound_molecule_e": 0.0, "binding_energy_eV": {"r²SCAN+rVV10": -0.74, "rev-vdW-DF2": -0.65, "optB88-vdW": -0.88, "spread": "0.23 eV (31%)"}, "vibrations": "estimated", "desorption": {"log10_prefactor_per_second_at_250_C": 18.2, "log10_rate_constant_per_second": {"r²SCAN+rVV10": [10.7, 12.2, "at once"], "rev-vdW-DF2": [11.9, "at once", "at once"], "optB88-vdW": [9.1, 10.8, 12.0], "spread": [2.8, null, null]}}}, "fastest_reaction_by_r²SCAN+rVV10_at_250_C": {"equation": "[C₂H₄S₂]H* + Ru(EtCp)₂ → [C₂H₄S₂]Ru(EtCp)* + EtCpH, where the inhibitor's group is in square brackets", "sort": "an attack at the inhibitor's own S–H", "lengths_at_its_top_Å": {"S–H, parting": 1.49, "H–C, forming": 1.63, "Ru–S, forming": 2.39}, "barrier_eV": {"r²SCAN+rVV10": 1.78, "rev-vdW-DF2": 1.69, "optB88-vdW": 1.65, "spread": "0.13 eV (7%)"}, "reaction_energy_with_the_by_product_in_the_gas_eV": {"r²SCAN+rVV10": 1.27, "rev-vdW-DF2": 1.22, "optB88-vdW": 1.05, "spread": "0.22 eV (17%)"}, "desorption_barrier_of_the_by_product_eV": {"r²SCAN+rVV10": 1.47, "rev-vdW-DF2": 1.35, "optB88-vdW": 1.48, "spread": "0.13 eV (9%)"}, "vibrations": "estimated", "log10_prefactor_per_second_at_250_C": 13.1}, "log10_rate_of_the_fastest_reaction_per_site_per_second": {"r²SCAN+rVV10": [-13.6, -11.3, -9.6], "rev-vdW-DF2": [-13.6, -11.3, -9.6], "optB88-vdW": [-10.4, -8.6, -7.4], "spread": [3.2, 2.7, 2.2]}}}, "precursor_on_a_layer_with_one_molecule_missing": {"Cu(111)": {"note": "These take the layer as given, though r²SCAN+rVV10 doesn't show it to stay at 250 or 350 °C.", "cell": "1.48 nm², with 180 atoms in the slab and its layer, 2×2 k-points and a cutoff of 510 eV", "whole_molecule": {"held_by": "no bond or hydrogen bond, going by distances", "shortest_distances_Å": {"its H to an inhibitor's S": 2.81}, "height_of_its_Ru_above_the_undisturbed_layer's_highest_heavy_atom_Å": 2.1, "bader_charge_of_the_bound_molecule_e": -0.01, "binding_energy_eV": {"r²SCAN+rVV10": -0.83, "rev-vdW-DF2": -0.75, "optB88-vdW": -1.05, "spread": "0.30 eV (36%)"}, "vibrations": "estimated", "desorption": {"log10_prefactor_per_second_at_250_C": 18.2, "log10_rate_constant_per_second": {"r²SCAN+rVV10": [9.6, 11.3, 12.4], "rev-vdW-DF2": [10.6, 12.1, 13.1], "optB88-vdW": [7.1, 9.2, 10.7], "spread": [3.5, 2.9, 2.4]}}}, "fastest_reaction_by_r²SCAN+rVV10_at_250_C": {"equation": "Ru(EtCp)₂ → C₁₄H₁₇Ru* + H*, by C–H scission", "doubts": ["Some of these results are doubtful; see the notes after them."], "sort": "scission of one of its C–H bonds", "lengths_at_its_top_Å": {"C–H, parting": 1.86}, "barrier_eV": {"r²SCAN+rVV10": 1.81, "rev-vdW-DF2": 1.92, "optB88-vdW": 1.95, "spread": "0.14 eV (8%)"}, "reaction_energy_eV": {"r²SCAN+rVV10": 0.6, "rev-vdW-DF2": 0.95, "optB88-vdW": 0.69, "spread": "0.35 eV (58%)"}, "vibrations": "estimated", "log10_prefactor_per_second_at_250_C": 12.8, "notes_on_the_results": {"doubts": ["By r²SCAN+rVV10 at 250 °C its H could return within a second, so its rate holds only if that H is carried off.", "The search met a form of the layer that lies 0.26 eV below the one that it was given, and its energies count from that.", "The search moved inhibitors by up to 4.4 Å across the face, and the energies include that. No barrier to those moves was calculated, so the layer may block more than this shows."]}}, "log10_rate_of_the_fastest_reaction_per_site_per_second": {"r²SCAN+rVV10": [-9.7, -10.1, -7.9], "rev-vdW-DF2": [-10.2, -9.8, -7.4], "optB88-vdW": [-6.2, -7.3, -5.4], "spread": [4.0, 2.8, 2.5]}, "other_reactions": [{"equation": "[C₂H₄S₂]H* + Ru(EtCp)₂ → [C₂H₄S₂]Ru(EtCp)* + EtCpH, where the inhibitor's group is in square brackets", "doubts": ["Some of these results are doubtful; see the notes after them."], "r²SCAN+rVV10": {"reaction_energy_with_the_by_product_in_the_gas_eV": 1.64}, "notes_on_the_results": {"doubts": ["Its saddle wasn't followed down to the reactants and the products.", "The search met a form of the layer that lies 0.26 eV below the one that it was given, and its energies count from that."]}}], "notes_on_the_results": {"doubts": ["The search met a form of the layer that lies 0.26 eV below the one that it was given, and its energies count from that."]}}}, "comparison": {"about": "These are calculated steps on ideal slabs, and no forecast of whether or where a film grows, even where the methods agree. A rule that we built on such steps called 22 of 50 published cases of selective deposition rightly (44%), where always saying “no selectivity” gets 25. What follows comes from the same states as the rates above. The precursor's uptake is how often an empty site gains it for at least a second. Where the bound molecule stays that long, every collision is assumed to count, less any that a calculated saddle before that state turns back. Otherwise it's the collisions times the chance of its likeliest reaction that leaves its central atom there. It has a range where a product can fall back or carry that atom off, or where the whole molecule, if it ignored its neighbours, would fill most sites but leaves within a second, as the further step that uses that state up takes a second or no time. Where r²SCAN+rVV10 has a by-product leave within that second, its calculated exit is the further step, and gives no range. By our own criterion the inhibitor stays where a lone molecule takes the layer's form within 100 s at 100 Pa, and then can't return to the gas within a second. A form that loses an H to a metal, or an acidic one to a bare metallic nitride's N or a metal's adsorbed O (whose hop to the metal is assumed), stays instead unless it's over 0.2 eV uphill in free energy, with that H adsorbed or gone as H₂ at 0.1 Pa, and always where we lack the H's energy. The layer is then taken to be complete, unless heat removes one of its molecules, or takes one over the top of a scission on a metal (other than a β hydrogen's), within a second, which may only thin it, and the precursor then has no rate. Nor has it where a form that wouldn't last crosses such a top, or loses one of two fragments other than H, sooner than it returns to the gas. Otherwise, where no form stays the surface is taken to be clean, though a few molecules may still break there, and where only another form does, whose layer wasn't calculated, the precursor has no rate. A layer is full by our own cut-off on what a further molecule gains, and a missing molecule's site is as it was before the inhibitor came. Further bonds, cross-links and reactions of a molecule's leftover ligands are left out, and only a few sorts of loss were searched. A form that has given off a by-product is assumed not to return, though on a hydroxylated oxide it might, by taking a neighbouring OH's proton.", "the_inhibitor's_fate": {"Cu(111)": {"r²SCAN+rVV10": ["stays", "thins or decomposes", "thins or decomposes"], "rev-vdW-DF2": ["thins or decomposes", "thins or decomposes", "thins or decomposes"], "optB88-vdW": ["thins or decomposes", "thins or decomposes", "thins or decomposes"]}, "SiOCH": {"r²SCAN+rVV10": ["reacts too slowly to stay", "reacts too slowly to stay", "reacts too slowly to stay"], "rev-vdW-DF2": ["reacts too slowly to stay", "reacts too slowly to stay", "reacts too slowly to stay"], "optB88-vdW": ["reacts too slowly to stay", "reacts too slowly to stay", "reacts too slowly to stay"], "HSE06-D3(BJ)": ["reacts too slowly to stay", "reacts too slowly to stay", "reacts too slowly to stay"], "ωB97M-V": ["reacts too slowly to stay", "reacts too slowly to stay", "reacts too slowly to stay"]}}, "log10_of_the_precursor's_uptake_on_Cu(111)_over_that_on_SiOCH": {"without the inhibitor": {"r²SCAN+rVV10": ["16.4 to 22.8", 15.8, 12.6], "rev-vdW-DF2": ["12.1 to 15.0", 11.2, 8.9], "optB88-vdW": ["9.4 to 18.1", 9.8, 7.6], "spread": [7.8, 6.0]}}, "at_250_C": {"the inhibitor": "By r²SCAN+rVV10, on Cu(111) the inhibitor thins or decomposes, and on SiOCH it reacts too slowly to stay. On Cu(111) heat breaks up a better-held molecule of the layer in very roughly 10^-1 s (C₂H₅S₂* → C₂H₅S* + S*, +0.8 eV), though its fragments may rejoin. What that leaves can differ from the calculated gap.", "without the inhibitor": "By r²SCAN+rVV10, on Cu(111) the precursor is taken up by reacting (Ru(EtCp)₂ → C₁₄H₁₇Ru* + H*, by C–H scission), at about 10^1 s⁻¹. On Cu(111) that holds only if the H that it loses doesn't return. On SiOCH the precursor is taken up by reacting (O–H* + Ru(EtCp)₂ → O–Ru(EtCp)* + EtCpH), at under 10^-10 s⁻¹. On SiOCH part of that reaction's way has no calculated top, so the rate may be too high. Its calculated uptake is at least tenfold faster on Cu(111) by all 3 methods."}}, "run_times": {"about": "Measured hours of all the calculations that this pair draws on, most of which other records share. A card is a GPU.", "programs": ["dft", "dft", "PET-MAD-S 1.6.0", "dft-python", "simple-dftd3 1.7"], "r²SCAN+rVV10": {"core_hours": 2542.52, "card_hours": 0.04}, "rev-vdW-DF2": {"core_hours": 265.26}, "optB88-vdW": {"core_hours": 284.87}, "HSE06-D3(BJ)": {"core_hours": 11.59, "card_hours": 0.03}, "ωB97M-V": {"core_hours": 32.37, "card_hours": 0.09}, "searches, and other runs": {"core_hours": 741.15, "card_hours": 0.22}}}